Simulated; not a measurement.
{"formula": "Y2Ni4Al3", "space_group": "Cmce", "property": "orbital make-up of the electronic states", "method": {"name": "r²SCAN, with Löwdin's projections of the states", "program": "our DFT code", "known_error": "In our tests on 61 crystals, our DFT code and VASP agreed within 0.05 eV on a centre and 1 point on a share nine times in ten, but another choice of orbitals often changes a share by 10 to 60% of itself, and typically moves a centre by 0.1 eV, or by 0.3 for an early metal's d and 0.7 for a metal's p."}, "notes": ["Our DFT code projects the states on free atoms' orbitals, made orthogonal by Löwdin's method, and our own script averages over energy, so counts and shares are approximate.", "A shell's centre is the mean energy of the middle 80% of its filled states, over all its element's atoms, and its marks are the means around their 10% and 90% points. Its count includes its share of the bonds, so a formally empty shell has one too.", "Energies are from the Fermi level, and states are counted down to −12 eV, or −17 for Y 4d and Al 3p. A shell may have gaps between its marks, so its centre is a mean and needn't be a level. Weight in a distant band can pull a mark far out, and the centre too.", "Densities of states are of both spins, and are converged to about 5%, except beside narrow peaks and in dips. Those at the Fermi level are averaged over about 0.1 eV, so beside a steep edge they take in its tail.", "The rest of the states lies in shells that aren't named, such as most elements' outer s, or in no orbital, as between the atoms. Most metals' empty p shells aren't projected on, so their neighbours' counts and shares take in part of that weight.", "The d shell of Y is wide enough to take in part of the neighbours' states, so its weight in the filled states and at the Fermi level can be too high."], "values": {"filled_shells": {"Y 4d": {"electrons_per_atom": 2.2, "centre_eV": -2.55, "lower_mark_eV": -5.6, "upper_mark_eV": -0.4}, "Ni 3d": {"electrons_per_atom": 8.9, "centre_eV": -2.05, "lower_mark_eV": -3.2, "upper_mark_eV": -1.1}, "Al 3p": {"electrons_per_atom": 2.4, "centre_eV": -3.1, "lower_mark_eV": -6.2, "upper_mark_eV": -0.6}}, "states_at_the_fermi_level_per_eV_per_atom": 0.56, "mean_states_per_eV_per_atom_in_ranges_from_the_fermi_level": {"−1.5 to 0 eV": 0.79, "−0.3 to 0 eV": 0.55, "0 to 0.3 eV": 0.59, "0 to 1.5 eV": 0.54}, "shares_at_the_fermi_level_percent": {"Ni 3d": 37, "Y 4d": 25, "Al 3p": 25, "the rest": 14}, "states_at_the_fermi_level_per_eV_per_atom_of_its_element": {"Y 4d": 0.62, "Ni 3d": 0.46, "Al 3p": 0.41}}, "structure": {"cell": {"a": 5.408, "b": 15.11, "c": 6.906}, "sites": [["Y", "8f", 0, 0.1048, 0.4151], ["Ni", "8e", 0.25, 0.4285, 0.25], ["Ni", "8f", 0, 0.1717, 0.0103], ["Al", "4a", 0, 0, 0], ["Al", "8e", 0.25, 0.2663, 0.25]], "relaxed_in": "r²SCAN", "starting_structure": "a calculated one from the Alexandria database"}, "ground_state": {"method": "r²SCAN", "program": "our DFT code", "energy_above_hull_meV_per_atom": 51, "magnetic_order": "none"}, "notes_on_the_results": {"notes": ["Within 1.5 eV of the Fermi level the density of states, per eV and atom and averaged over about 0.1 eV, is highest (2.07) at the lower end of that range. Within 1.5 eV of the Fermi level it is lowest (0.42) at +0.55 eV."]}, "run_times": {"this_property": ["Our DFT code, r²SCAN single point with density of states (18 atoms, 245 k-points, 1,690-point k-mesh for the density of states): 72 s on 16 vCPUs (AMD EPYC)."]}}